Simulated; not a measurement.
{"formula": "MnNi12Cu3", "space_group": "P4/mmm", "property": "orbital make-up of the electronic states", "method": {"name": "r²SCAN, with Löwdin's projections of the states", "program": "our DFT code", "known_error": "In our tests on 61 crystals, our DFT code and VASP agreed within 0.05 eV on a centre and 1 point on a share nine times in ten, but another choice of orbitals often changes a share by 10 to 60% of itself, and typically moves a centre by 0.1 eV, or by 0.3 for an early metal's d and 0.7 for a metal's p."}, "notes": ["Our DFT code projects the states on free atoms' orbitals, made orthogonal by Löwdin's method, and our own script averages over energy, so counts and shares are approximate.", "A shell's centre is the mean energy of the middle 80% of its filled states, over all its element's atoms, and its marks are the means around their 10% and 90% points. Its count includes its share of the bonds, so a formally empty shell has one too.", "Energies are from the Fermi level, and states are counted down to −12 eV. A shell may have gaps between its marks, so its centre is a mean and needn't be a level. Weight in a distant band can pull a mark far out, and the centre too.", "Densities of states are of both spins, and are converged to about 5%, except beside narrow peaks and in dips. Those at the Fermi level are averaged over about 0.1 eV, so beside a steep edge they take in its tail.", "The rest of the states lies in shells that aren't named, such as most elements' outer s, or in no orbital, as between the atoms. Most metals' empty p shells aren't projected on, so their neighbours' counts and shares take in part of that weight.", "The remaining notes are on the crystal's structure and ground state.", "r²SCAN can give a metal moments that are too large, or that the real one lacks, and can choose the wrong order."], "caution": "The crystal's structure or ground state is in some doubt; see the notes after the results.", "values": {"filled_shells": {"Mn 3d": {"electrons_per_atom": 5.7, "centre_eV": -2.62, "lower_mark_eV": -4.7, "upper_mark_eV": -0.8}, "Ni 3d": {"electrons_per_atom": 8.8, "centre_eV": -2.01, "lower_mark_eV": -4.1, "upper_mark_eV": -0.6}, "Cu 3d": {"electrons_per_atom": 9.7, "centre_eV": -3.09, "lower_mark_eV": -4.5, "upper_mark_eV": -1.2}}, "states_at_the_fermi_level_per_eV_per_atom": 0.76, "mean_states_per_eV_per_atom_in_ranges_from_the_fermi_level": {"−1.5 to 0 eV": 2.04, "−0.3 to 0 eV": 1.03, "0 to 0.3 eV": 0.68, "0 to 1.5 eV": 0.5}, "shares_at_the_fermi_level_percent": {"Ni 3d": 79, "Cu 3d": 6, "Mn 3d": 2, "the rest": 13}, "states_at_the_fermi_level_per_eV_per_atom_of_its_element": {"Mn 3d": 0.21, "Ni 3d": 0.8, "Cu 3d": 0.25}}, "structure": {"cell": {"a": 3.51, "c": 14.04}, "sites": [["Mn", "1a", 0, 0, 0], ["Ni", "1c", 0.5, 0.5, 0], ["Ni", "1d", 0.5, 0.5, 0.5], ["Ni", "2h", 0.5, 0.5, 0.2514], ["Ni", "4i", 0, 0.5, 0.1276], ["Ni", "4i", 0, 0.5, 0.3761], ["Cu", "1b", 0, 0, 0.5], ["Cu", "2g", 0, 0, 0.2524]], "relaxed_in": "r²SCAN", "starting_structure": "a calculated one from the Alexandria database"}, "ground_state": {"method": "r²SCAN", "program": "our DFT code", "energy_above_hull_meV_per_atom": 42, "magnetic_order": "ferromagnetic", "kind_of_order_is_decided_in_this_method": false}, "notes_on_the_results": {"notes": ["Within 1.5 eV of the Fermi level the density of states, per eV and atom and averaged over about 0.1 eV, is highest (3.06) at −0.90 eV. Within 1.5 eV of the Fermi level it is lowest (0.23) at +1.30 eV.", "The remaining notes are on the crystal's structure and ground state.", "The magnetic order is undecided, since the lowest states are too close to rank with confidence."]}, "run_times": {"this_property": ["Our DFT code, r²SCAN single point with density of states (16 atoms, 300 k-points, 1,805-point k-mesh for the density of states, spin-polarised): 2.0 min on 16 vCPUs (Intel Xeon)."]}}